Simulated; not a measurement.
{"formula": "Fe3Co", "space_group": "Cmmm", "property": "phonon spectrum", "method": {"name": "harmonic phonons by finite displacements in r²SCAN", "program": "The DFT code for the forces and phonopy 4.13 for the interpolation, with our own scripts for the force constants and sums", "known_error": "In our tests on crystals that r²SCAN makes magnetic metals, the highest optical frequency at Γ, without any longitudinal shift, was typically 4% from the measured one and at worst 19% (12 crystals), but it gave a stable ferromagnet (hcp Co) a large imaginary mode in two programs."}, "notes": ["The force constants are from frozen waves at 8 distinct wavevectors, on a superlattice that is at least 11 Å across.", "The electrons are smeared by 0.15 eV, which weakens any anomaly that comes from the Fermi surface.", "The sums over the modes are given whether or not the crystal survives to each temperature, and leave out anharmonicity, thermal expansion, the electrons' part and the spins' part.", "The k-points can move a metal's low modes far: in our tests a denser mesh raised one by half in one metal, and made a large imaginary one real in another.", "An instability that the Fermi surface causes between the calculated wavevectors could be missed, as could a weak one to a uniform strain.", "The Debye temperature is that of a Debye spectrum with the same mean frequency, and can lie far from the usual one, which rests on the sound waves.", "The dispersion's lines are in the reciprocal axes of the conventional cell, and run from Γ up to the wave that doubles the primitive cell. A point with * is interpolated, which is least sure for the lowest branches, and can make a real mode imaginary.", "Wavevectors q are in the reciprocal axes of the conventional cell. After ≡ comes the shortest equivalent one.", "The remaining notes are on the crystal's structure and ground state.", "r²SCAN puts the magnetic metals Cr, Fe and Co too low in energy beside many of their compounds, so one that has been made can seem unstable, most of all where that element is among its competing phases.", "r²SCAN can give a metal moments that are too large, or that the real one lacks, and can choose the wrong order."], "values": {"has_imaginary_modes": false, "highest_frequency_cm-1": 322, "optical_frequencies_at_gamma_cm-1": [194, 194, 196, 197, 207, 210, 210, 210, 214, 215, 218, 219, 274, 283, 295, 300, 301, 303, 306, 310, 317], "frequencies_at_zone_boundary_cm-1": {"q = (1/2, 1/2, 0)": [104, 110, 120, 130, 156, 158, 182, 186, 188, 196, 230, 230, 236, 250, 262, 264, 272, 277, 281, 283, 298, 307, 316, 321], "q = (1, 0, 0) ≡ (0, 1, 0)": [112, 114, 115, 116, 165, 166, 179, 181, 206, 206, 206, 209, 220, 222, 267, 270, 273, 278, 279, 279, 309, 310, 319, 320], "q = (1, 0, 1/2) ≡ (0, 1, 1/2)": [179, 180, 193, 196, 196, 199, 201, 215, 218, 221, 226, 231, 253, 254, 254, 255, 255, 256, 302, 303, 308, 311, 317, 322], "q = (0, 0, 1/2)": [180, 180, 204, 206, 207, 209, 209, 211, 213, 214, 215, 226, 237, 237, 241, 244, 274, 284, 295, 295, 299, 301, 318, 320], "q = (1/2, 1/2, 1/2)": [191, 192, 193, 197, 204, 205, 205, 207, 222, 227, 229, 230, 235, 242, 246, 247, 291, 293, 296, 297, 298, 300, 301, 310]}, "dispersion_cm-1": {"(ζ, 0, 0)": {"ζ = 0": [0, 0, 0, 194, 194, 196, 197, 207, 210, 210, 210, 214, 215, 218, 219, 274, 283, 295, 300, 301, 303, 306, 310, 317], "ζ = 1/4*": [54, 55, 82, 158, 159, 186, 187, 205, 207, 209, 213, 230, 231, 239, 241, 276, 278, 283, 295, 296, 298, 301, 313, 322], "ζ = 1/2*": [109, 109, 124, 126, 154, 154, 161, 195, 197, 214, 217, 236, 240, 252, 259, 259, 260, 274, 278, 300, 303, 304, 313, 320], "ζ = 3/4*": [109, 109, 125, 127, 161, 163, 184, 184, 191, 197, 218, 221, 230, 242, 244, 266, 269, 273, 274, 304, 304, 310, 315, 319], "ζ = 1": [112, 114, 115, 116, 165, 166, 179, 181, 206, 206, 206, 209, 220, 222, 267, 270, 273, 278, 279, 279, 309, 310, 319, 320]}, "(0, ζ, 0)": {"ζ = 0": [0, 0, 0, 194, 194, 196, 197, 207, 210, 210, 210, 214, 215, 218, 219, 274, 283, 295, 300, 301, 303, 306, 310, 317], "ζ = 1/4*": [31, 32, 44, 183, 187, 192, 193, 199, 200, 211, 214, 217, 218, 229, 232, 257, 290, 290, 302, 303, 303, 304, 312, 316], "ζ = 1/2*": [60, 63, 87, 161, 163, 186, 187, 202, 202, 209, 211, 218, 220, 231, 246, 248, 282, 287, 295, 298, 304, 309, 315, 317], "ζ = 3/4*": [88, 90, 128, 137, 139, 181, 183, 200, 205, 205, 206, 210, 220, 222, 260, 260, 276, 282, 285, 288, 307, 311, 318, 320], "ζ = 1": [112, 114, 115, 116, 165, 166, 179, 181, 206, 206, 206, 209, 220, 222, 267, 270, 273, 278, 279, 279, 309, 310, 319, 320]}, "(0, 0, ζ)": {"ζ = 0": [0, 0, 0, 194, 194, 196, 197, 207, 210, 210, 210, 214, 215, 218, 219, 274, 283, 295, 300, 301, 303, 306, 310, 317], "ζ = 1/8*": [56, 57, 82, 192, 192, 194, 195, 205, 207, 208, 213, 225, 225, 226, 228, 284, 290, 292, 296, 299, 300, 304, 309, 309], "ζ = 1/4*": [112, 114, 161, 188, 194, 195, 195, 199, 203, 217, 220, 235, 239, 239, 239, 274, 276, 294, 294, 295, 297, 306, 309, 309], "ζ = 3/8*": [164, 165, 183, 184, 201, 203, 205, 206, 220, 225, 230, 239, 241, 241, 242, 247, 247, 293, 295, 297, 298, 303, 317, 317], "ζ = 1/2": [180, 180, 204, 206, 207, 209, 209, 211, 213, 214, 215, 226, 237, 237, 241, 244, 274, 284, 295, 295, 299, 301, 318, 320]}}, "density_of_states": {"bin_width_cm-1": 20, "percent_of_modes": [0, 0, 0, 1, 1, 2, 2, 4, 6, 11, 13, 13, 11, 8, 13, 14, 0]}, "mean_frequency_cm-1": 233, "mean_frequency_by_element_cm-1": {"Fe": 234, "Co": 230}, "debye_temperature_of_the_mean_frequency_K": 448, "widest_gap_cm-1": 0, "zero_point_energy_meV_per_atom": 43.4, "vibrational_free_energy_meV_per_atom": {"50 K": 43, "100 K": 42, "200 K": 31, "298 K": 10, "600 K": -94, "1000 K": -291}, "vibrational_entropy_J_per_K_mol_atoms": {"50 K": 0.7, "100 K": 5.0, "200 K": 15.8, "298 K": 24.3, "600 K": 40.7, "1000 K": 53.2}, "isochoric_heat_capacity_J_per_K_mol_atoms": {"50 K": 2.4, "100 K": 10.9, "200 K": 19.7, "298 K": 22.4, "600 K": 24.3, "1000 K": 24.7}, "isochoric_specific_heat_at_298_K_J_per_g_K": 0.395, "mean_on_site_force_constant_N_per_m": {"Fe": 192, "Co": 194}, "rms_displacement_along_one_axis_at_298_K_Å": {"Fe": 0.06, "Co": 0.059}, "rms_displacement_along_one_axis_at_0_K_Å": {"Fe": 0.038, "Co": 0.037}, "rms_displacement_by_axis_at_298_K_Å": {"Fe": {"a": 0.06, "b": 0.06, "c": 0.06}, "Co": {"a": 0.059, "b": 0.059, "c": 0.059}}}, "structure": {"cell": {"a": 5.706, "b": 11.34, "c": 2.835}, "sites": [["Fe", "4e", 0.25, 0.25, 0], ["Fe", "4g", 0.2448, 0, 0], ["Fe", "4j", 0, 0.3758, 0.5], ["Co", "4j", 0, 0.1258, 0.5]], "relaxed_in": "r²SCAN", "starting_structure": "a calculated one from the Alexandria database"}, "ground_state": {"method": "r²SCAN", "program": "dft", "energy_above_hull_meV_per_atom": 4, "magnetic_order": "ferromagnetic"}, "notes_on_the_results": {"notes": ["The zone's boundary is listed only where a wave doubles the cell. The softest mode there has 58% of its kinetic energy on Fe and 42% on Co.", "The spectrum has no gap wider than 6 cm⁻¹.", "The forces are those of its calculated ferromagnetic order at 0 K."]}, "run_times": {"this_property": ["r²SCAN single point, 54 runs (spin-polarised): from 16 s (8 atoms, 1,152 k-points) to 27 min (32 atoms, 288 k-points) on 16 vCPUs (Intel Xeon), summing to 6.1 h.", "phonopy, phonon spectrum and thermal properties from given force constants (8 atoms): 2 s on 4 vCPUs (Intel Xeon).", "phonopy, phonon density of states from given force constants (8 atoms): 2 s on 4 vCPUs (Intel Xeon).", "phonopy, phonon dispersion from given force constants (8 atoms): 2 s on 4 vCPUs (Intel Xeon).", "Together these used 97 vCPU-hours."]}}